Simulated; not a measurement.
{"fragment": "Al(CH3CH(CH2)CH3)(N(CH3)2)", "formula": "AlC6H15N", "abbreviations": {"CH3CH(CH2)CH3": "isobutyl, C4H9"}, "face": "γ-TiAl(110)", "about": "Part of a network of reactions for the thermal atomic layer deposition of TiAl on itself. The slab was cut from the crystal at rev-vdW-DF2's lattice (a = 2.808, c = 4.064 Å), and is 8.4 Å thick, with its lowest 57% of atoms held and Al outermost. Its indices are those of the usual four-atom cell, whose a is √2 times that one. In rev-vdW-DF2 it had the lowest surface energy, by only 1 to 3%, of 8 endings of 5 low-index faces that aren't polar, each in its smallest cell, at chemical potentials midway between those of the film's equilibria with its two neighbouring solids. In rev-vdW-DF2's tests of this slab with Cl, CO and an adatom, a finer k-mesh than the energies' moved an energy of adsorption by up to 0.02 eV (1.3%), a wider cell (where the site was the same) by 0.02 eV (1.4%), and more held layers by 0.09 eV (6.0%), where the percentages are of those energies' mean size. The film is taken to be this form of the crystal, though it may grow in another, or be amorphous. The clean slab has no moment in rev-vdW-DF2, but r²SCAN+rVV10 has a magnetic state that is 5 meV an atom lower, which isn't used.", "method": "Plane-wave PAW DFT. rev-vdW-DF2 made the structures and vibrations, from starts that learned potentials proposed, and r²SCAN+rVV10, optB88-vdW and RPBE are single points on those structures. optB88-vdW is close kin to rev-vdW-DF2, so their agreement shows little, and RPBE has no dispersion, so it binds large fragments too weakly. A star marks what is adsorbed. Each fragment is alone in its cell on a clean face, where a film that grows is crowded and rough. Energies are electronic, with no zero-point energy unless they say so. The slab is Al48Ti36, with its lowest 48 atoms held, in a cell of 1.37 nm² by 27.5 Å, with a dipole correction. Its k-mesh is 2×2 shifted for structures and 3×3 for energies, which are extrapolated from a Gaussian smearing of 0.2 eV. Each energy had a search for lower electronic states. rev-vdW-DF2's also tested for a magnet, and the other methods have spin only where it found one. Free molecules and solids were relaxed in rev-vdW-DF2 too, in cells and meshes of their own, and each method has one cutoff for them and the slab. Atoms count as bonded within 1.22 times the sum of their covalent radii plus 0.1 Å, and hollows of different stacking aren't told apart. Wavenumbers are with the slab held still, so by the reduced mass the stretch of a bond to one of its atoms is too low, by up to about half where that atom is much the lighter.", "search": "The learned potential PET-MAD relaxed 112 starts, which were made by docking it at random sites. It then tried 96 changes to the lowest. Another learned potential relaxed 144 more starts. DFT relaxed 4 of the proposed structures.", "known_errors": ["Against 9 binding energies of H, O and small molecules on Ru, Rh and Ir, derived from measurements, the mean absolute error was 0.33 eV (29% of the mean size) in rev-vdW-DF2, 0.49 (43%) in r²SCAN+rVV10, 0.33 (29%) in optB88-vdW and 0.29 (25%) in RPBE. In rev-vdW-DF2, all of them were too strong. RPBE's error is mostly that of NH₃ and two alkanes, which it binds too weakly or not at all. In rev-vdW-DF2, 7 differences between them of over 0.2 eV (0.61 on average) were 25% off, and 100% had the right sign. So rev-vdW-DF2 missed our pass mark (0.2 eV and 25%, with differences under 50% off and 85% right in sign). Trends between faces are barely tested. No measured case had a halogen, a precursor or a large ligand, or was on Mo or a compound.", "In all 26 whole reactions that were checked against tabulated enthalpies (of metal halides, carbonyls and RuO₄), all four methods put the way from the gaseous precursor to the film too far uphill, by a mean 1.6 to 1.9 eV a molecule (47% to 57% of the mean size). Their spread doesn't show this error, and how it's shared among the steps is unknown.", "A random 75 early fragments were searched again, about three times as hard and from another seed. In rev-vdW-DF2 that found a state over 0.1 eV lower (3% of a mean formation energy) in 6 of them, by at most 0.8 eV. The larger ones among them had had about 50 to 65 starts on PET-MAD, where later ones have 112."], "formation_energy_eV": {"reaction": "Al(solid) + 6 CH4(g) + NH3(g) → Al(CH3CH(CH2)CH3)(N(CH3)2)* + 6 H2(g)", "rev-vdW-DF2": 2.21, "r²SCAN+rVV10": 2.65, "optB88-vdW": 1.98, "RPBE": 4.33, "range": "2.35 eV, 84% of their mean size (0.67 eV without RPBE)", "signs": "agree"}, "in_rev-vdW-DF2": {"bonded": "Al to 4 Al and 1 Ti; N to 1 Al", "bonds_to_the_slab_Å": {"Al1–Ti(s)": [2.71], "Al1–Al(s)": [2.79, 2.83, 2.98, 3.02], "N19–Al(s)": [2.0]}, "own_bonds_Å": {"Al1–C2": 2.0, "C2–C5": 1.54, "C5–C7": 1.53, "C5–C11": 1.53, "Al1–N19": 2.01, "C15–N19": 1.48, "N19–C20": 1.48}, "bader_charge_e": -0.5, "bader_charges_e": {"Al1": 1.19, "C2": -0.66, "C5": 0.08, "C7": 0.03, "C11": 0.02, "C15": 0.29, "N19": -1.51, "C20": 0.29}, "work_function_eV": {"clean": 4.29, "with_it": 3.89}, "d_band_centre_of_the_bonded_atoms_when_clean_eV": 1.13, "largest_move_of_a_slab_atom_Å": 0.22, "poses_and_their_eV_above_it_on_the_structures_mesh": [["Al to 4 Al and 1 Ti; N to 1 Al", 0.0], ["Al to 4 Al and 1 Ti; N to 1 Al", 0.06]], "structure_Å": "Al1 0.00 0.00 1.44; C2 0.74 -0.91 3.06; H3 0.24 -0.51 3.97; H4 0.40 -1.96 2.98; C5 2.26 -0.88 3.28; H6 2.77 -1.16 2.33; C7 2.71 -1.90 4.33; H8 2.25 -1.69 5.30; H9 3.81 -1.89 4.46; H10 2.42 -2.92 4.03; C11 2.74 0.53 3.65; H12 3.83 0.57 3.76; H13 2.46 1.27 2.87; H14 2.28 0.85 4.60; C15 -0.90 2.41 2.79; H16 -0.46 2.11 3.76; H17 -1.70 3.16 2.99; H18 -0.12 2.90 2.18; N19 -1.44 1.24 2.09; C20 -2.47 0.59 2.94; H21 -2.88 -0.30 2.44; H22 -3.31 1.29 3.12; H23 -2.04 0.29 3.91; Ti(s) 0.10 0.03 -1.27; Al(s) 2.20 1.42 0.00; Al(s) -2.00 1.48 0.18; Al(s) 2.25 -1.37 -0.04; Al(s) -1.96 -1.40 -0.05"}, "run_times": ["a search for a fragment's poses with the learned potential PET-MAD (107 atoms): 772 s on 16 vCPUs (AMD EPYC).", "relaxations with a learned potential, and not DFT (107 atoms): 28 s on one shared H100.", "rev-vdW-DF2 relaxation of a slab, 5 runs (84 to 107 atoms): 24 to 419 s each on 16 vCPUs (AMD EPYC, Intel Xeon).", "rev-vdW-DF2 single point on a slab, with a search for lower electronic states, 3 runs (84 to 107 atoms): 22 to 753 s each on 16 vCPUs (AMD EPYC, Intel Xeon).", "r²SCAN+rVV10 single point on a slab, with a search for lower electronic states, 2 runs (84 to 107 atoms): 122 to 135 s each on 16 vCPUs (AMD EPYC).", "optB88-vdW single point on a slab, with a search for lower electronic states, 2 runs (84 to 107 atoms): 37 to 63 s each on 16 vCPUs (AMD EPYC).", "RPBE single point on a slab, with a search for lower electronic states, 2 runs (84 to 107 atoms): 27 to 42 s each on 16 vCPUs (AMD EPYC).", "rev-vdW-DF2 force constants of an adsorbate by finite differences in the DFT code, 4 runs (107 atoms): 602 to 1,556 s each on 16 vCPUs (AMD EPYC, Intel Xeon)."]}